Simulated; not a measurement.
{"formula": "SrB5O7F3", "space_group": "Cmc2_1", "property": "refractive index and optical absorption", "method": {"name": "r²SCAN by independent particles, moved to HSE06's gap, without excitons, local fields, phonons or spin–orbit coupling", "program": "dft", "known_error": "In our tests on 54 crystals with direct gaps over 1.2 eV, it missed the refractive index measured below the gap by 3% on average, while Abbe numbers were about a quarter too high, and absorption near the edge was often only half the measured."}, "notes": ["The onsets share the error of HSE06's gap. In our tests on 19 crystals other than halides to which it gave over 6 eV, HSE06 missed the measured gap, mostly an edge of absorption, by 0.65 eV on average, and was usually too narrow.", "The remaining notes are on the crystal's structure and ground state.", "The gap in r²SCAN is typically 20 to 30% too narrow, by our tests."], "caution": "The crystal's structure or ground state is in some doubt; see the notes after the results.", "values": {"refractive_index_at_long_wavelengths": 1.51, "electronic_permittivity": 2.29, "refractive_index_at_589_nm": 1.52, "refractive_index_at_589_nm_by_polarisation": {"along a": 1.54, "along b": 1.48, "along c": 1.53}, "birefringence_at_long_wavelengths": 0.059, "birefringence_at_589_nm": 0.06, "abbe_number": 100, "onset_of_direct_absorption_at_1_per_μm_eV": 9.48, "onset_above_band_gap_eV": 0.86, "onset_of_direct_absorption_at_10_per_μm_eV": 9.91, "direct_absorption_at_589_nm_per_μm": 0, "efficiency_of_an_ideal_solar_cell_0.5_μm_thick_by_direct_absorption_percent": 0.0}, "structure": {"cell": {"a": 10.018, "b": 8.666, "c": 8.096}, "sites": [["Sr", "4a", 0, 0.2417, 0], ["B", "4a", 0, 0.1744, 0.3833], ["B", "8b", 0.1349, 0.3559, 0.5792], ["B", "8b", 0.2339, 0.2338, 0.3262], ["O", "4a", 0, 0.3082, 0.5037], ["O", "8b", 0.1145, 0.1765, 0.2761], ["O", "8b", 0.1493, 0.2881, 0.7417], ["O", "8b", 0.243, 0.3136, 0.471], ["F", "4a", 0, 0.0384, 0.481], ["F", "8b", 0.1316, 0.4806, 0.0928]], "relaxed_in": "r²SCAN", "starting_structure": "a calculated one from the Open Quantum Materials Database"}, "ground_state": {"method": "r²SCAN", "program": "dft", "energy_above_hull_meV_per_atom": 0, "magnetic_order": "none"}, "notes_on_the_results": {"notes": ["Every transition is moved up by 1.22 eV, which makes the least direct gap 8.62 eV, as in HSE06. That is also its band gap.", "The transition across r²SCAN's least direct gap, at Γ, is weak: its Kane energy 2|p|²/m is 0.02 eV, as a mean over polarisations (0.05 along a, 0.00 along b and 0.00 along c). The first transition at that point whose mean Kane energy is 1 eV or more lies 0.87 eV higher.", "Direct absorption that is under 1 per μm, but can still matter in a thick piece, begins at the least direct gap of 8.62 eV.", "Some polarisation reaches 1 per μm at 9.42 eV, and at 9.71 eV all of them do, a spread of 0.29 eV. By axis, it is first reached at 9.49 eV along a, 9.71 eV along b and 9.42 eV along c.", "Up to 16 eV, the mean ε₂, smoothed, has peaks of 2.2 at 10.4 eV, 2.1 at 12.5 eV and 1.9 at 13.6 eV.", "The remaining notes are on the crystal's structure and ground state.", "The crystal's relaxation moved far from the starting structure."]}, "run_times": {"this_property": ["HSE06 single point with band energies (32 atoms, 3×3×3 k-mesh, bands at 5 k-points): 50 s on 16 vCPUs (AMD EPYC).", "r²SCAN single point with independent-particle optics, 2 runs (32 atoms, 60 k-points): 46 s (1 k-point for the optics, 73 empty bands) and 9.6 min (103 empty bands) on 4 vCPUs (AMD EPYC).", "Together these used 55 vCPU-minutes."]}}